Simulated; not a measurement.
{"formula": "MgCdPdO4", "space_group": "Imma", "property": "band gap", "method": {"name": "HSE06, without phonons or spin–orbit coupling, but for the values that name the coupling", "program": "dft", "known_error": "We have no test on such crystals, and in our tests on nine compounds of Pd, Pt or Ir without moments, none an oxide, fluoride or chloride, HSE06 missed the measured gap by 0.3 eV on average, either way."}, "notes": ["HSE06's band edges were sought on its k-mesh, at points where the ground state's bands lie at or near their edges, and where its own levels pointed to a narrower gap. So a place that symmetry doesn't fix is usually taken from those bands, and is only rough.", "Coordinates of k are in the reciprocal axes of the conventional cell."], "structure": {"cell": {"a": 6.103, "b": 6.235, "c": 8.828}, "sites": [["Mg", "4c", 0.25, 0.25, 0.25], ["Cd", "4e", 0, 0.25, 0.6446], ["Pd", "4a", 0, 0, 0], ["O", "8h", 0, 0.0341, 0.2267], ["O", "8i", 0.2129, 0.25, 0.0091]], "relaxed_in": "r²SCAN", "starting_structure": "a guess, made by putting other elements into another crystal's structure, and relaxing or resizing it with learned potentials"}, "values": {"band_gap_eV": 2.25, "gap_type": "indirect", "valence_top_at": "near k = (0, 0, 0.33)", "conduction_bottom_at": "zone-boundary point k = (0, 0, 1)", "least_direct_gap_eV": 2.39, "least_direct_gap_at": "zone-boundary point k = (0, 0, 1)", "band_gap_with_spin_orbit_eV": 2.27}, "ground_state": {"method": "r²SCAN", "program": "dft", "energy_above_hull_meV_per_atom": 5, "band_gap_eV": 1.09, "magnetic_order": "none"}, "notes_on_the_results": {"notes": ["The gap with spin–orbit coupling is HSE06's, plus the 0.02 eV that the coupling adds to the gap in r²SCAN on this structure."]}, "run_times": {"this_property": ["HSE06 single point with band energies (14 atoms, 108 k-points, bands at 6 k-points): 55 s on 16 vCPUs (Intel Xeon).", "r²SCAN+SOC single point with band energies (14 atoms, 4×4×4 k-mesh, with a search for the band edges over many further k-points): 11 s on 16 vCPUs (Intel Xeon).", "Together these used 18 vCPU-minutes.", "Of these, the runs added for a study of the band edges with spin–orbit coupling (methods run: r²SCAN+SOC) used 2.9 vCPU-minutes.", "A calculation may also rest on runs that weren't added for it."]}}